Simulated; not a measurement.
{"what": "The least recoil energy that knocks O off a surface, as in sputtering and in the ion step of plasma atomic layer etching", "surface": "amorphous SiO₂ with 4.1 Si–CH₃ per nm²", "kick": "It's given to the O atom, along the outward normal.", "series": "Other records change the material, its ending, the modifier, its coverage, the kicked atoms or the angle.", "method": "Born–Oppenheimer molecular dynamics in plane-wave PAW DFT, with r²SCAN in VASP, a cutoff of 400 eV and no dipole correction. It has Γ alone, Gaussian smearing of 0.08 eV, whose free energy it follows, and the PAW files C, H, O and Si.", "search": "The kicked atoms are given one common velocity, and the rest start still, at 0 K. Velocity Verlet moves them on VASP's forces, with no thermostat and a time step that keeps each move under about 0.1 Å. As bonds stretch, the electrons are solved again from spin-polarised starts, and a lower state is taken. A trial near the threshold then goes back to about where that state became the lower. The energy that it still gains is added to the outward motion of the kicked atoms and their ligands. A trial ends once the leading atom has turned back, or has come clear, with whatever it carries, by 2.5 Å more than the covalent radii's sum and at least 4 Å, or by 0.8 Å less once it's over the whole slab and pulled by under 0.2 eV/Å. One that does neither in 1.6 ps or 700 steps, or that nears the slab's next image, counts as not leaving. One that is clear counts as leaving if it has energy to spare. That is its kinetic energy along the normal, less the binding that remains and the numerical drift of the total energy, of which a hot molecule, or one with atoms that weren't kicked, is charged only its rise's share. The binding comes from the slab and the fragment calculated apart, each neutral and as it stands. Kicks are tried until one that takes it off and one that doesn't lie within 6%. That assumes that a stronger kick never does less, which can fail where the atom runs into others or can take them with it. Where that seemed likely, a weaker kick was tried too.", "limits": "This is one site and one direction, and counts only the first flight. What leaves is taken to be neutral, and the electrons stay in their lowest state that was found. Their total spin is free to change, which a real flight may be too quick for, and would then cost more. There are no vibrations, which would spread the threshold, and no spin–orbit coupling, which would lower it for a heavy open-shell atom. It isn't the ion energy at which sputtering begins, since an ion passes on only part of its energy, and that has to be turned outwards.", "check_against_measurements": "Three thresholds in r²SCAN were checked against electron-beam damage. A threshold's largest part is the energy to free an atom, which was checked by 24 elements' cohesive energies, without zero-point or spin–orbit terms. In r²SCAN those are a mean of 0.36 eV (6%) off, and the differences between elements 0.51 eV (25%), of which 94% have the right sign. The three thresholds meet the marks that were set beforehand, and those differences miss theirs, of 20%. Neither check has a surface of this sort, so it's unchecked.", "slab": "C₆H₂₄O₅₄Si₂₉, over 145 Å². The slab was cut from a glass that the learned potential PET-MAD-S 1.6 quenched from the melt, and that r²SCAN+rVV10 relaxed to zero stress. Its lower part is held, and the cut bonds there are capped with H or OH. That potential chose which silanols to condense, and annealed the top, and r²SCAN+rVV10 then chose among several forms. CH₃ took the place of every silanol's OH, and one Si bears two. This is one patch of 1.5 nm² of one glass, whose sites differ from each other and from other patches'. It has strained small rings, and hollows about 5 Å deep. Its CH₃ are crowded, so taking one off can also release strain. Its lattice is r²SCAN+rVV10's, from our DFT code. Its free atoms were relaxed in r²SCAN in VASP, to a largest force of 0.04 eV/Å.", "threshold_in_r²SCAN": {"eV": 10.2, "between_eV": [9.953, 10.5], "found": "as the middle of those two kicks, to within 2.7%", "the_O_leaves_just_above_it_as": "O", "ratio_to_the_frozen_removal_energy": 1.13}, "the_kicked_atoms": {"about": "In r²SCAN, before the kick. Bonds are judged by distance, up to 1.25 times the covalent radii's sum, but none is counted between a compound's cations, and only one for an H on a non-metal. Bader's charges scatter by about 0.1 e between like atoms.", "kicked_mass_Da": 16.0, "depth_of_the_O_under_the_highest_atom_Å": 1.86, "bonds_to_the_rest_Å": {"O–Si": [1.61, 1.65]}, "Bader_charges_e": {"the_kicked_O": -1.61, "mean_of_the_atoms_that_hold_it": {"Si": 3.16}}, "the_slab's_gap_on_these_k_points_eV": 6.2}, "frozen_removal_energy": {"about": "The energy to take the kicked atoms far away with every atom frozen, theirs and the slab's, as single points on the r²SCAN structure. The slab and the free atoms are each neutral, and each the lowest that a few starting spins led to. The other methods start from r²SCAN's electronic states, and only rVV10 has long-range dispersion. Nothing relaxes, so it's more than a desorption energy.", "eV": {"r²SCAN": 9.09, "r²SCAN+rVV10": 9.15, "PBEsol": 9.31, "RPBE": 8.4, "HSE06": 8.85}, "the_methods": "agree that it costs energy", "spread_eV": 0.91, "spread_%_of_r²SCAN's": 10.0, "moments_in_r²SCAN_μB": {"free O": 2, "the slab that is left": 0.0}}, "trials_in_r²SCAN": [{"kick_eV": 9.953, "outcome": "the O turned back", "after_fs": 80, "steps_calculated": 70, "highest_rise_Å": 2.23, "gained_by_changes_of_spin_state_eV": 0.1, "drift_of_the_total_energy_%_of_the_kick": 1.0}, {"kick_eV": 10.5, "outcome": "O leaves", "after_fs": 147, "steps_calculated": 112, "highest_rise_Å": 4.97, "kinetic_energy_along_the_normal_eV": 0.47, "binding_that_remains_eV": 0.01, "spare_eV": 0.32, "gained_by_changes_of_spin_state_eV": 0.05, "drift_of_the_total_energy_%_of_the_kick": 1.3}, {"kick_eV": 13.03, "outcome": "O leaves", "after_fs": 38, "steps_calculated": 34, "highest_rise_Å": 3.02, "kinetic_energy_along_the_normal_eV": 3.33, "binding_that_remains_eV": 0.06, "spare_eV": 3.19, "gained_by_changes_of_spin_state_eV": 0.46, "drift_of_the_total_energy_%_of_the_kick": 0.6}], "the_slowest_flight_that_left": {"about": "In r²SCAN, after the kick of 10.5 eV. The rise, the kinetic energy and the pull are along the normal, for the centre of mass of the kicked atoms with any ligands that hung on them, less any that have broken away. Their moment is that within the PAW spheres, which hold only part of it.", "columns": ["fs", "rise_Å", "kinetic_energy_eV", "the_cell's_potential_energy_eV", "pull_back_eV_per_Å", "moment_μB"], "rows": [[4.95, 0.54, 8.29, 2.19, 6.85, 0.0], [11.02, 1.06, 4.46, 5.67, 7.03, 0.0], [19.48, 1.55, 1.71, 8.06, 3.82, 0.17], [31.48, 2.03, 1.01, 8.68, 1.21, 1.33], [47.98, 2.54, 0.64, 9.07, 0.38, 1.48], [65.98, 3.01, 0.52, 9.19, 0.11, 1.53], [86.98, 3.52, 0.49, 9.4, 0.03, 1.56], [107.98, 4.03, 0.48, 9.47, 0.04, 1.55], [127.48, 4.5, 0.48, 9.15, 0.01, 1.56]], "hardest_pull_eV_per_Å": 7.48, "at_a_rise_of_Å": 0.8, "as_O_comes_clear": {"angle_from_the_normal_deg": 16, "kinetic_energy_of_its_sideways_motion_eV": 0.04, "kinetic_energy_of_the_slab_eV": 1.13, "largest_move_of_an_atom_of_the_slab_Å": 0.77}}, "least_energy_of_a_particle_that_could_give_the_kick": {"about": "By the kinematics of one elastic head-on collision, from the r²SCAN threshold. They hold only for one direct hit from behind the atom, as by an electron that has crossed a thin foil, and aren't thresholds for a plasma's ions.", "an_ion_eV": {"He": 16.0, "Ne": 10.4, "Ar": 12.5, "Kr": 19.0, "Xe": 26.4}, "an_electron_keV": 69.8}, "tests_of_the_method": {"The frozen removal energy in r²SCAN on a shifted 2×2 mesh": {"eV": 9.09, "difference_eV": 0.0, "difference_%": 0.0}}, "structure": {"about": "In Å, with atoms counted from 0.", "cell": [[12.048, 0.0, 0.0], [-0.184, 12.041, 0.0], [0.0, 0.0, 25.3]], "symbols": ["O", "Si", "Si", "Si", "O", "Si", "O", "O", "O", "O", "O", "O", "O", "O", "O", "O", "Si", "Si", "Si", "Si", "Si", "Si", "O", "Si", "O", "O", "O", "O", "O", "O", "O", "O", "O", "Si", "O", "O", "Si", "O", "O", "O", "Si", "O", "Si", "O", "Si", "Si", "Si", "Si", "O", "O", "O", "Si", "O", "O", "O", "O", "Si", "O", "O", "O", "O", "Si", "O", "O", "O", "O", "Si", "O", "Si", "O", "Si", "Si", "O", "Si", "Si", "O", "O", "O", "Si", "O", "H", "H", "O", "O", "H", "H", "H", "H", "O", "C", "H", "H", "H", "C", "H", "H", "H", "C", "H", "H", "H", "C", "H", "H", "H", "C", "H", "H", "H", "C", "H", "H", "H"], "positions": [[8.161, 3.645, 3.092], [6.606, 3.958, 3.436], [6.571, 8.685, 3.449], [0.771, 0.764, 3.654], [7.192, 10.182, 3.744], [9.444, 3.98, 4.027], [5.076, 8.57, 4.086], [7.549, 7.546, 4.092], [5.941, 2.668, 4.148], [2.237, 0.405, 4.21], [6.488, 5.182, 4.481], [9.145, 0.083, 4.704], [11.695, 0.874, 4.784], [9.067, 5.368, 4.81], [3.884, 10.753, 4.875], [9.703, 2.679, 4.951], [7.654, 6.183, 4.968], [7.948, 10.878, 5.0], [10.2, 1.178, 5.301], [4.285, 9.267, 5.312], [2.985, 4.307, 5.334], [3.326, 0.06, 5.346], [8.806, 9.659, 5.647], [5.352, 2.524, 5.668], [4.459, 1.175, 5.653], [2.943, 5.9, 5.483], [2.968, 8.441, 5.835], [4.364, 3.757, 5.976], [1.782, 3.62, 6.184], [6.863, 11.426, 6.101], [7.343, 6.438, 6.534], [5.329, 9.28, 6.562], [2.308, 11.819, 6.685], [2.827, 7.035, 6.598], [6.5, 2.623, 6.825], [10.34, 1.099, 6.904], [9.226, 9.482, 7.204], [4.132, 7.031, 7.58], [10.7, 10.05, 7.459], [11.707, 3.284, 7.605], [1.28, 3.341, 7.701], [9.045, 7.969, 7.709], [7.1, 11.454, 7.717], [9.01, 3.144, 7.839], [4.982, 8.391, 7.918], [7.712, 7.077, 7.971], [10.439, 2.342, 7.945], [7.56, 2.412, 8.038], [1.404, 6.83, 7.358], [7.91, 0.844, 8.063], [8.199, 10.351, 8.087], [2.033, 0.313, 8.139], [1.964, 1.948, 8.228], [0.354, 11.837, 8.39], [6.421, 7.94, 8.509], [1.658, 4.604, 8.688], [11.447, 10.609, 8.778], [5.896, 11.218, 8.771], [3.989, 9.243, 8.867], [8.076, 6.006, 9.103], [2.819, 11.657, 9.24], [1.167, 6.163, 8.828], [7.042, 2.725, 9.553], [0.293, 9.349, 9.25], [10.741, 1.779, 9.417], [10.403, 11.214, 9.882], [3.396, 10.305, 9.945], [11.726, 6.203, 9.486], [6.007, 11.186, 10.435], [9.741, 6.952, 11.052], [10.32, 0.673, 10.526], [8.569, 5.85, 10.662], [2.268, 9.594, 10.873], [7.342, 1.822, 10.919], [1.16, 8.551, 10.361], [4.574, 10.653, 10.967], [6.221, 0.666, 10.965], [8.762, 1.001, 10.868], [11.334, 6.639, 11.052], [0.085, 8.024, 11.444], [5.891, 4.253, 2.189], [6.495, 8.504, 2.0], [0.771, 2.226, 2.933], [0.269, 11.59, 2.618], [10.634, 4.226, 3.212], [2.94, 4.14, 3.884], [1.397, 2.37, 2.221], [11.44, 11.547, 2.236], [1.954, 7.212, 9.815], [11.967, 5.389, 12.263], [-0.045, 4.374, 11.869], [0.936, 5.682, 12.538], [11.373, 5.381, 13.182], [7.112, 2.759, 12.484], [7.806, 3.57, 12.677], [6.095, 3.159, 12.521], [7.2, 2.033, 13.3], [9.47, 4.246, 10.784], [10.389, 4.324, 10.201], [9.733, 3.959, 11.801], [8.912, 3.454, 10.316], [7.325, 10.084, 11.072], [7.118, 9.069, 10.727], [8.328, 10.341, 10.739], [7.3, 10.083, 12.166], [11.342, 0.832, 12.043], [11.212, 1.809, 12.516], [11.072, 0.064, 12.773], [0.356, 0.707, 11.811], [7.102, 6.118, 11.751], [6.293, 5.435, 11.479], [7.333, 5.976, 12.81], [6.725, 7.136, 11.629]], "held_atoms": [0, 1, 2, 3, 4, 5, 6, 7, 8, 9, 10, 11, 12, 13, 14, 15, 16, 17, 18, 19, 21, 22, 26, 29, 31, 32, 80, 81, 82, 83, 84, 85, 86, 87], "kicked_atoms": [79], "direction_of_the_kick": [0, 0, 1], "moves_of_over_0.2_Å_by_the_end_of_the_trial_at_10.5_eV": {"O 28": [0.07, -0.28, -0.02], "O 59": [0.08, 0.17, 0.19], "O 63": [-0.22, -0.1, 0.27], "O 67": [0.17, -0.3, 0.26], "O 69": [0.28, 0.2, 0.12], "Si 71": [0.23, 0.24, 0.16], "Si 78": [0.29, 0.17, 0.17], "O 79": [0.04, -0.91, 4.97], "O 88": [0.13, -0.1, 0.11], "C 89": [0.21, 0.37, 0.4], "H 90": [0.27, 0.32, 0.6], "H 91": [0.16, 0.48, 0.48], "H 92": [0.11, 0.58, 0.32], "C 93": [-0.22, 0.11, -0.05], "H 94": [-0.21, 0.1, -0.05], "H 95": [-0.21, 0.14, -0.14], "H 96": [-0.28, 0.14, -0.02], "C 97": [0.07, 0.16, 0.29], "H 98": [0.06, -0.09, 0.31], "H 99": [-0.01, 0.24, 0.33], "H 100": [-0.1, 0.23, 0.4], "H 106": [0.07, 0.17, -0.08], "H 107": [-0.09, 0.22, 0.06], "C 109": [0.38, 0.29, 0.33], "H 110": [0.3, 0.4, 0.34], "H 111": [0.48, 0.09, 0.26], "H 112": [0.47, 0.32, 0.53]}}, "run_times": ["r²SCAN relaxation in VASP (113 atoms): 681 s on 32 vCPUs (AMD EPYC).", "single point in VASP (r²SCAN), 6 runs (112 to 113 atoms): 67 to 385 s each on 32 vCPUs (AMD EPYC).", "single points of a free atom or molecule in VASP, in several spin states (r²SCAN) (1 atoms): 37 s on 16 vCPUs (AMD EPYC).", "a leg of a r²SCAN trajectory in VASP, 7 runs (113 atoms): 1,896 to 4,614 s each on 32 vCPUs (AMD EPYC, Intel Xeon).", "single points in VASP (r²SCAN, r²SCAN+rVV10, PBEsol, RPBE), 2 runs (112 to 113 atoms): 124 to 152 s each on 32 vCPUs (AMD EPYC, Intel Xeon).", "single points of a free atom or molecule in VASP, in several spin states (r²SCAN, r²SCAN+rVV10, PBEsol, RPBE) (1 atoms): 45 s on 16 vCPUs (AMD EPYC).", "r²SCAN single point in VASP, with Bader's charges by critic2 (113 atoms): 157 s on 32 vCPUs (AMD EPYC).", "single points in VASP (r²SCAN, HSE06), 2 runs (112 to 113 atoms): 304 to 419 s each on 32 vCPUs (AMD EPYC, Intel Xeon).", "single points of a free atom or molecule in VASP, in several spin states (r²SCAN, HSE06) (1 atoms): 55 s on 16 vCPUs (AMD EPYC)."]}